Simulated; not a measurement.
{"formula": "Rb3CePu2Te6", "space_group": "C2/m", "property": "effective masses", "method": {"name": "r²SCAN+rVV10 without spin–orbit coupling or phonons, as the bare bands' conductivity masses, averaged over each edge's carriers at 300 K", "program": "The DFT code and BoltzTraP2 26.3.1", "known_error": "Our tests don't cover masses that fail their checks, or that are from a gap under 0.1 eV."}, "notes": ["Carrier masses, by BoltzTraP2 on the DFT code's bands in r²SCAN+rVV10 without spin–orbit coupling, whose gap is 0.45 eV. They are averaged over the carriers in all of a band edge's valleys at 300 K, with one relaxation time, and over magnetic domains. The figures in these notes are only a guide, and aren't given as values.", "In reality an actinide's 5f bands are much changed by spin–orbit coupling and by correlation, which are left out, so the figures for any edge that is made of them are only a rough guide.", "The remaining notes are on the crystal's structure and ground state.", "r²SCAN leaves the 4f electron of trivalent Ce at the Fermi level, which can make an insulator a metal. A partly filled 4f shell has several states in r²SCAN, and a calculation can end in one that is up to 0.1 eV per atom above the lowest.", "A partly filled 5f shell has several states in r²SCAN, and a calculation can end in one that is up to 0.1 eV per atom above the lowest, with another gap and another ranking of the magnetic orders.", "Spin–orbit coupling, which is left out, splits the 5f bands of plutonium, and may change the band gap markedly.", "Beside the open 4f shell of trivalent Ce, Eu or Yb, the gap in r²SCAN+rVV10 usually opens at the 4f levels, and was 4 to 8 times too narrow in our tests on five oxides.", "r²SCAN+rVV10 can choose the wrong magnetic order, or give one to a crystal that really has none."], "caution": "The crystal's structure or ground state is in some doubt; see the notes after the results.", "structure": {"cell": {"a": 8.032, "b": 13.89, "c": 8.794, "beta": 107.66}, "sites": [["Rb", "2a", 0, 0, 0], ["Rb", "4g", 0, 0.3345, 0], ["Ce", "2d", 0, 0.5, 0.5], ["Pu", "4h", 0, 0.1668, 0.5], ["Te", "4i", 0.2313, 0, 0.7049], ["Te", "8j", 0.2371, 0.3314, 0.7054]], "relaxed_in": "r²SCAN+rVV10", "starting_structure": "a calculated one from the Alexandria database"}, "values": {"electron_mass_mₑ": null, "hole_mass_mₑ": null}, "ground_state": {"method": "r²SCAN+rVV10", "program": "dft", "energy_above_hull_meV_per_atom": 0, "magnetic_order": "antiferromagnetic"}, "notes_on_the_results": {"notes": ["Electrons: 23.6 mₑ along b, 24.4 at 16° from [10−1] and 42.2 at 10° from [101], with a harmonic mean of 28.0. Their density-of-states mass, with all bands and valleys, is 13.3 mₑ. At the edge's own wavevector, the next band of its spin lies 0.11 eV higher. Among the states within 0.1 eV of the edge, that vertical distance falls to about 0.05 eV.", "Holes: 5.18 mₑ at 2° from a, 5.81 along b and 11.1 at 2° from the normal to the ab plane, with a harmonic mean of 6.58. Their density-of-states mass, with all bands and valleys, is 12.8 mₑ. At the edge's own wavevector, the next band of its spin lies 0.45 eV lower. Among the states within 0.1 eV of the edge, that vertical distance falls to about 0.42 eV.", "The magnetic cell is twice as large as the crystal's primitive cell. That folds the bands, so the next band can be the same one, brought from another wavevector.", "The interpolation failed our checks on a uniform k-mesh of 75 points, so these masses are from one of 450, with any finer points near the band edges.", "These masses aren't settled, since they fail our usual checks: an interpolated band edge lies 17 meV from the calculated one; the electrons' and holes' interpolated slopes are too far from the calculated ones.", "The remaining notes are on the crystal's structure and ground state.", "The ground state's moments on plutonium are the spins alone, without the orbital moments that spin–orbit coupling brings. The real moments on plutonium, and their order, may be quite different, or they may vanish."]}, "run_times": {"this_property": ["r²SCAN+rVV10 single point with band energies, 22 runs (24 atoms, 48 k-points, spin-polarised): from 33 min (bands at 38 k-points) to 6.2 h (bands at 320 k-points) on 16 vCPUs, summing to 48 h.", "BoltzTraP2, band interpolation and Boltzmann transport, 2 runs (24 atoms, 14 bands): 3 s (283 irreducible k-points) and 4 s (38 irreducible k-points) on 4 vCPUs.", "BoltzTraP2, band interpolation and Boltzmann transport (24 atoms, 14 bands, 3,717 irreducible k-points): 7.6 min on 32 vCPUs (Intel Xeon).", "Together these used 769 vCPU-hours."]}}